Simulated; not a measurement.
{"formula": "Ba2Au4ZnIn3", "space_group": "P-4m2", "property": "plasma frequency and Fermi velocity", "method": {"name": "r²SCAN", "program": "The DFT code and BoltzTraP2 26.3.1", "known_error": "In our tests on 28 metals, its plasma frequencies missed the measured ones by 13% in the median and were mostly too high, most of all in the magnets Fe and FeSn, at 1.7 and 2.6 times the measured."}, "notes": ["BoltzTraP2 interpolated the bands from 196 irreducible k-points. The sums over the Fermi surface are at 300 K, without spin–orbit coupling. The plasma frequency is Drude's, unscreened. All electrons are taken to have one mean free path λ, which isn't calculated. Correlations that make electrons heavier are left out."], "values": {"plasma_frequency_eV": 4.16, "rms_fermi_velocity_1e5_m_per_s": 5.21, "resistivity_times_mean_free_path_1e-16_ohm_m2": 16.4, "lowest_plasma_frequency_eV": 3.9, "highest_plasma_frequency_eV": 4.29, "resistivity_times_mean_free_path_along_best_axis_1e-16_ohm_m2": 14.7, "resistivity_times_mean_free_path_along_worst_axis_1e-16_ohm_m2": 21.5}, "structure": {"cell": {"a": 4.918, "c": 10.6}, "sites": [["Ba", "2g", 0, 0.5, 0.25], ["Au", "1a", 0, 0, 0], ["Au", "1b", 0.5, 0.5, 0], ["Au", "2g", 0, 0.5, 0.6155], ["Zn", "1c", 0.5, 0.5, 0.5], ["In", "1d", 0, 0, 0.5], ["In", "2g", 0, 0.5, 0.8762]], "relaxed_in": "r²SCAN", "starting_structure": "a calculated one from the Alexandria database"}, "ground_state": {"method": "r²SCAN", "program": "dft", "energy_above_hull_meV_per_atom": 32, "magnetic_order": "none"}, "notes_on_the_results": {"notes": ["The plasma frequency is 4.29 eV in the ab plane and 3.90 along c, with a root mean square of 4.16. On their own k-mesh, these sums have 0.63 states per eV and atom at the Fermi level.", "The resistivity times λ is 14.7 × 10⁻¹⁶ Ω m² in the ab plane and 21.5 along c, with a harmonic mean of 16.4."]}, "run_times": {"this_property": ["r²SCAN single point with band energies (10 atoms, 192 k-points, bands at 40 k-points): 32 s on 4 vCPUs (AMD EPYC).", "r²SCAN single point with band energies, 4 runs (10 atoms, 192 k-points): from 17 s (bands at 92 k-points) to 44 s (bands at 320 k-points) on 16 vCPUs (AMD EPYC), summing to 2.2 min.", "BoltzTraP2, band interpolation and Boltzmann transport, 3 runs (10 atoms, 8 bands): from 4 s (40 irreducible k-points) to 8 s (196 irreducible k-points) on 4 vCPUs (Intel Xeon), summing to 20 s.", "Together these used 39 vCPU-minutes."]}}